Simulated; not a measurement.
{"formula": "Li3OBr", "space_group": "Pm-3m", "property": "Seebeck coefficient against doping and temperature", "of": {"carriers": "holes"}, "method": {"name": "Boltzmann equation at a constant relaxation time, on r²SCAN's bands with spin–orbit coupling", "program": "The DFT code and BoltzTraP2 26.3.1", "known_error": "In our only tests with gaps over 1 eV in r²SCAN, on three oxides and TiCoSb, whose gaps reach 2.2 eV, it fell short of all 14 measured coefficients, typically by a third."}, "notes": ["BoltzTraP2 interpolated the bands from 173 k-points that symmetry leaves distinct, and misses further points near the edges by about 1 meV.", "Each mass is that of one parabolic band with as many holes and the same conductivity or Seebeck coefficient.", "While one sign of carrier conducts, the coefficient depends on how the relaxation time changes with energy, and not on its length. The second set of values has scattering in proportion to the density of states, which in doped crystals missed measurements by more, nearly always falling short, and sometimes had the wrong sign.", "Doping only moves the Fermi level in the static crystal's bands, which is crude at 10²¹ per cm³. Phonon drag and polarons are left out, and whether the crystal can be so doped or so heated isn't calculated.", "The remaining notes are on the crystal's structure and ground state.", "The gap in r²SCAN is typically 20 to 30% too narrow, by our tests."], "caution": "Some of these results are doubtful; see the notes after them.", "values": {"net_doping_per_cm3": [1e+18, 1e+19, 1e+20, 1e+21], "seebeck_coefficient_microvolt_per_K": {"300 K": [686, 488, 297, 134], "600 K": [800, 602, 405, 219], "900 K": [861, 663, 465, 272]}, "seebeck_coefficient_with_scattering_by_density_of_states_microvolt_per_K": {"300 K": [586, 390, 205, 78], "600 K": [710, 512, 317, 142], "900 K": [779, 581, 384, 196]}, "conductivity_over_relaxation_time_1e18_per_ohm_m_s": {"300 K": [0.018, 0.18, 1.8, 17], "600 K": [0.016, 0.16, 1.6, 16], "900 K": [0.014, 0.14, 1.4, 14]}, "fermi_level_below_the_valence_band_top_eV": {"300 K": [-0.13, -0.07, -0.01, 0.08], "600 K": [-0.34, -0.22, -0.1, 0.04], "900 K": [-0.57, -0.39, -0.21, -0.02]}, "conductivity_mass_in_electron_masses": {"300 K": [1.5, 1.5, 1.6, 1.6], "600 K": [1.7, 1.7, 1.7, 1.8], "900 K": [2.0, 2.0, 2.0, 2.0]}, "seebeck_mass_in_electron_masses": {"300 K": [4.4, 4.5, 4.6, 5.2], "600 K": [5.4, 5.4, 5.4, 5.7], "900 K": [5.7, 5.8, 5.8, 5.9]}, "highest_power_factor_over_relaxation_time_1e10_W_per_m_K2_s": {"300 K": 31, "600 K": 75, "900 K": 100}, "doping_at_that_power_factor_per_cm3": {"300 K": 1e+21, "600 K": 1e+21, "900 K": 1e+21}, "seebeck_coefficient_at_that_power_factor_microvolt_per_K": {"300 K": 134, "600 K": 219, "900 K": 272}, "gap_of_these_bands_eV": 5.15}, "structure": {"cell": {"a": 3.953}, "sites": [["Li", "3c", 0, 0.5, 0.5], ["O", "1b", 0.5, 0.5, 0.5], ["Br", "1a", 0, 0, 0]], "relaxed_in": "r²SCAN", "starting_structure": "a calculated one from the Materials Project"}, "ground_state": {"method": "r²SCAN", "program": "dft", "energy_above_hull_meV_per_atom": 40, "magnetic_order": "none"}, "notes_on_the_results": {"notes": ["The bands have a gap of 5.15 eV, against a gap of 5.17 eV without spin–orbit coupling.", "Within 0.3 eV of their top, the valence bands have maxima at M (3 valleys) and at M (3 valleys, 0.04 eV lower). Valleys with a barrier of under 15 meV between them count as one.", "The highest power factor is sought among the dopings of 10¹⁷ to 10²¹ per cm³ that give the coefficient the carriers' own sign, and leave the Fermi level within 0.5 eV of the gap. At 300, 600 and 900 K it is still rising at one of those limits."]}, "run_times": {"this_property": ["r²SCAN+SOC single point with band energies, 3 runs (5 atoms, 128 k-points): from 5 s (bands at 49 k-points) to 7 s (bands at 40 k-points) on 4 vCPUs (AMD EPYC), summing to 18 s.", "BoltzTraP2, band interpolation and Boltzmann transport (5 atoms, 4 bands, 173 irreducible k-points): 6 s on 4 vCPUs (Intel Xeon).", "BoltzTraP2, band interpolation and search for valleys (5 atoms, 4 bands, 173 irreducible k-points): 3 s on 4 vCPUs (Intel Xeon).", "Together these used 1.8 vCPU-minutes."]}}